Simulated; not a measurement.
{"formula": "Sr3ScSn2O9", "space_group": "P-3m1", "property": "plasma frequency and Fermi velocity", "method": {"name": "r²SCAN", "program": "The DFT code and BoltzTraP2 26.3.1", "known_error": "In our tests on 28 metals, its plasma frequencies missed the measured ones by 13% in the median and were mostly too high, most of all in the magnets Fe and FeSn, at 1.7 and 2.6 times the measured."}, "notes": ["BoltzTraP2 interpolated the bands from 336 irreducible k-points. The sums over the Fermi surface are at 300 K, without spin–orbit coupling. The plasma frequency is Drude's, unscreened. All electrons are taken to have one mean free path λ, which isn't calculated. Correlations that make electrons heavier are left out.", "These are the figures of the magnetic order that is given, and can change much with that order.", "The remaining notes are on the crystal's structure and ground state.", "r²SCAN can give a metal moments that are too large, or that the real one lacks, and can choose the wrong order."], "caution": "The crystal's structure or ground state is in some doubt; see the notes after the results.", "structure": {"cell": {"a": 5.767, "c": 7.064}, "sites": [["Sr", "1a", 0, 0, 0], ["Sr", "2d", "1/3", "2/3", 0.3392], ["Sc", "1b", 0, 0, 0.5], ["Sn", "2d", "1/3", "2/3", 0.8332], ["O", "3e", 0.5, 0, 0], ["O", "6i", 0.1679, 0.8321, 0.6686]], "relaxed_in": "r²SCAN", "starting_structure": "a calculated one from the Alexandria database"}, "values": {"plasma_frequency_eV": 1.51, "rms_fermi_velocity_1e5_m_per_s": 1.95, "resistivity_times_mean_free_path_1e-16_ohm_m2": 45.8, "lowest_plasma_frequency_eV": 1.43, "highest_plasma_frequency_eV": 1.54, "resistivity_times_mean_free_path_along_best_axis_1e-16_ohm_m2": 44.3, "resistivity_times_mean_free_path_along_worst_axis_1e-16_ohm_m2": 49.3, "spin_polarisation_of_current_percent": -97}, "ground_state": {"method": "r²SCAN", "program": "dft", "energy_above_hull_meV_per_atom": 61, "magnetic_order": "ferromagnetic", "kind_of_order_is_decided_in_this_method": false}, "notes_on_the_results": {"notes": ["The plasma frequency is 1.54 eV in the ab plane and 1.43 along c, with a root mean square of 1.51.", "The resistivity times λ is 44.3 × 10⁻¹⁶ Ω m² in the ab plane and 49.3 along c, with a harmonic mean of 45.8.", "The mean plasma frequency is 0.17 eV for the majority spin and 1.50 eV for the minority spin, which add in squares. In these sums the two spins have 0.02 and 0.29 states per eV and atom, with root-mean-square velocities of 0.85 and 2.01 × 10⁵ m/s. With one relaxation time, the current's spin polarisation is 97%, in favour of the minority spin.", "The remaining notes are on the crystal's structure and ground state.", "The magnetic order is undecided, since the lowest states are too close to rank with confidence.", "The ground state's Fermi level lies about 0.3 eV below a gap of about 3.8 eV, with 1 hole between them for every 15 atoms. The crystal's carriers and moments are those of holes in its anions' p bands. A functional without exact exchange spreads such holes too far, and so can a hybrid on the same symmetric structure. A real crystal would probably trap them, on single anions or in bonds between two, and not be a magnetic metal."]}, "run_times": {"this_property": ["r²SCAN single point with band energies, 5 runs (15 atoms, 525 k-points, spin-polarised): from 17 s (bands at 55 k-points) to 48 s (bands at 320 k-points) on 16 vCPUs (AMD EPYC), summing to 2.8 min.", "BoltzTraP2, band interpolation and Boltzmann transport, 3 runs (15 atoms, 15 bands): from 5 s (55 irreducible k-points) to 8 s (336 irreducible k-points) on 4 vCPUs (AMD EPYC), summing to 18 s.", "Together these used 45 vCPU-minutes."]}}